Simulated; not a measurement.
{"formula": "YB4", "space_group": "P4/mbm", "property": "surface energy and work function", "of": {"face": "(2 2 1)", "termination": "half a plane of B, with Y at 0.48 Å beneath it as cut"}, "method": {"name": "r²SCAN on a slab", "program": "dft", "known_error": "In our r²SCAN tests, work functions were 0.2 eV too low on average and up to 0.7 (37 faces of 16 crystals), and five elements' mean surface energies within 21% of measurement; compounds' are untested."}, "notes": ["The surface stress is rough: in our test on one face of a metal, it went from 0.8 to 1.9 N/m with the mesh and the thickness.", "The cut leaves half of one plane on each side, and a face that ends in a whole plane can have very different values.", "The slab is bare and stoichiometric. A learned potential (PET-OMat) chose its cut and starting positions, from which r²SCAN relaxed it. A reconstruction may have been missed, and no other thickness was tried."], "caution": "Some of these results are doubtful; see the notes after them.", "values": {"surface_energy_J_per_m2": 2.06, "work_function_eV": 3.67, "tensile_surface_stress_averaged_over_directions_N_per_m": 1.5, "outer_atoms_move_out_from_slab_middle_A": {"B": -0.66}}, "measured": ["Measured on YB4 (phase not stated): work function 3.45 eV (1890 K, effective work function, approximate, thermionic emission).", "Measured on YB4 (phase not stated): work function 3.2 eV (1530 to 1890 K, Richardson value, powder cathode on Ta after conditioning, thermionic emission)."], "structure": {"cell": {"a": 7.103, "c": 4.018}, "sites": [["Y", "4g", 0.182, 0.682, 0], ["B", "4e", 0, 0, 0.2032], ["B", "4h", 0.4127, 0.9127, 0.5], ["B", "8j", 0.0385, 0.1757, 0.5]], "relaxed_in": "r²SCAN", "starting_structure": "a calculated one from the Materials Project", "slab": {"atoms": 100, "thickness_A": 10.6, "surface_cell": {"a": 10.04, "b": 10.72, "gamma": 62.1}}}, "ground_state": {"method": "r²SCAN", "program": "dft", "energy_above_hull_meV_per_atom": 0, "magnetic_order": "none"}, "notes_on_the_results": {"notes": ["Relaxing forms new B–B bonds of 1.68 Å in place of severed ones.", "It moves B atoms by up to 1.2 Å, so the values are of a face that has rearranged, and may no longer end as it was cut.", "The cut breaks 42.0 Y–B (2.73 to 3.07 Å), 16.8 B–B (1.72 to 1.81 Å) and 10.5 Y–Y (3.66 to 3.68 Å) bonds per nm², for the two new faces together.", "Another cut of this face gives 2.0 J/m², as the mean of its two sides."]}, "run_times": {"this_property": ["The learned potential PET-OMat, first guess at the structure, which DFT may not use (20 atoms): 8 s on 4 vCPUs (Intel Xeon).", "The learned potential PET-OMat, screening and relaxations of candidate slabs, 4 runs: from 55 s (at most 112 atoms, 1 face) to 4.1 min (at most 112 atoms, 11 faces) on 16 vCPUs, summing to 9.0 min.", "r²SCAN relaxation in a fixed cell, 4 runs (cell with vacuum): from 3.3 min (40 atoms, 54 k-points, 7 steps) to 12 min (100 atoms, 16 k-points, 6 steps) on 16 vCPUs (AMD EPYC), summing to 31 min.", "r²SCAN single point, 7 runs: from 13 s (20 atoms, 1,120 k-points) to 3.6 min (100 atoms, 36 k-points, cell with vacuum) on 16 vCPUs (AMD EPYC), summing to 11 min.", "Together these used 14 vCPU-hours.", "These runs were for 4 cuts of its faces together."]}}